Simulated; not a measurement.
{"formula": "SrAgSF", "space_group": "P4/nmm", "property": "orbital make-up of the electronic states", "method": {"name": "r²SCAN, with Löwdin's projections of the states", "program": "our DFT code", "known_error": "In our tests on 61 crystals, our DFT code and VASP agreed within 0.05 eV on a centre and 1 point on a share nine times in ten, but another choice of orbitals often changes a share by 10 to 60% of itself, and typically moves a centre by 0.1 eV, or by 0.3 for an early metal's d and 0.7 for a metal's p."}, "notes": ["Our DFT code projects the states on free atoms' orbitals, made orthogonal by Löwdin's method, and our own script averages over energy, so counts and shares are approximate.", "A shell's centre is the mean energy of the middle 80% of its filled states, over all its element's atoms, and its marks are the means around their 10% and 90% points. Its count includes its share of the bonds, so a formally empty shell has one too.", "What a shell has below the lowest energy that is counted, as in the 2s bands of N, O and F, is left out, so its count can be short.", "Energies are from the valence-band top, and states are counted down to −12 eV. A shell may have gaps between its marks, so its centre is a mean and needn't be a level. Weight in a distant band can pull a mark far out, and the centre too.", "The shares of the highest filled and the lowest empty state are means over any states that are degenerate with them. Those within 0.3 eV can differ, since a flatter band nearby can outweigh that state.", "The empty d shell of Sr is projected on for the shares, and not for the counts.", "The d shell of Sr is wide enough to take in part of the neighbours' states, so its weight in the filled states can be too high.", "The remaining notes are on the crystal's structure and ground state.", "r²SCAN puts Cu's and Ag's filled d levels too high, so such a compound's gap is typically 0.6 to 1.1 eV too narrow, and can close."], "caution": "Some of these results are doubtful; see the notes after them.", "structure": {"origin_choice": 2, "cell": {"a": 4.065, "c": 9.12}, "sites": [["Ag", "2a", 0.75, 0.25, 0], ["Sr", "2c", 0.25, 0.25, 0.345], ["S", "2c", 0.25, 0.25, 0.8066], ["F", "2b", 0.75, 0.25, 0.5]], "relaxed_in": "r²SCAN", "starting_structure": "a calculated one from the Materials Project"}, "values": {"filled_shells": {"Ag 4d": {"electrons_per_atom": 9.8, "centre_eV": -3.45, "lower_mark_eV": -4.6, "upper_mark_eV": -1.5}, "S 3p": {"electrons_per_atom": 5.2, "centre_eV": -2.18, "lower_mark_eV": -4.6, "upper_mark_eV": -0.5}, "F 2p": {"electrons_per_atom": 5.8, "centre_eV": -4.93, "lower_mark_eV": -5.5, "upper_mark_eV": -4.3}}, "shares_within_0.3_eV_of_the_valence_band_top_percent": {"S 3p": 71, "Ag 4d": 22, "Sr 4d": 4, "F 2p": 1, "the rest": 2}, "shares_within_0.3_eV_of_the_conduction_band_bottom_percent": {"S 3p": 26, "Sr 4d": 2, "F 2p": 1, "the rest": 70}, "shares_of_the_highest_filled_state_percent": {"S 3p": 74, "Ag 4d": 21, "Sr 4d": 3, "F 2p": 1, "the rest": 1}, "shares_of_the_lowest_empty_state_percent": {"S 3p": 22, "Sr 4d": 1, "the rest": 76}}, "ground_state": {"method": "r²SCAN", "program": "our DFT code", "energy_above_hull_meV_per_atom": 0, "magnetic_order": "none"}, "notes_on_the_results": {"notes": ["The rest of the states lies in shells that aren't named, such as most elements' outer s, or in no orbital, as between the atoms. At the conduction-band bottom it is so large that the named shells are a poor description. Most metals' empty p shells aren't projected on, so their neighbours' counts and shares take in part of that weight."]}, "run_times": {"this_property": ["Our DFT code, r²SCAN single point with density of states, 2 runs (8 atoms, 108 k-points, 1,176-point k-mesh for the density of states): 5 to 6 s each on 16 vCPUs (AMD EPYC).", "Of these, the runs added for the analysis of the shells used 96 vCPU-seconds.", "Of these, the runs added for the analysis of the band edges used 80 vCPU-seconds."]}}